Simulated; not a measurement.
{"formula": "K2U2SnSe6", "space_group": "C2/m", "property": "band gap", "method": {"name": "HSE06, without phonons or spin–orbit coupling", "program": "dft", "known_error": "We have no test on such magnets, and in our tests on four magnetic dioxides of actinides HSE06 missed the measured gap by 0.3 eV on average."}, "notes": ["HSE06's band edges were sought on its k-mesh, at points where the ground state's bands lie at or near their edges, and where its own levels pointed to a narrower gap. So a place that symmetry doesn't fix is usually taken from those bands, and is only rough.", "HSE06 with spin–orbit coupling isn't set up here for magnets.", "Spin–orbit coupling, which is left out, splits a partly filled f shell, and may change this gap markedly.", "Coordinates of k are in the reciprocal axes of the conventional cell.", "The remaining notes are on the crystal's structure and ground state.", "A partly filled 5f shell has several states in r²SCAN, and a calculation can end in one that is up to 0.1 eV per atom above the lowest, with another gap and another ranking of the magnetic orders.", "The ground state's moments on uranium are the spins alone, without the orbital moments that spin–orbit coupling brings. The real moments on uranium, and their order, may be quite different, or they may vanish.", "r²SCAN puts the filled 5f levels of uranium too high and the empty ones too low, which can close a gap, and then makes its magnetic order unreliable.", "The ground state's two gaps alone don't show whether spin–orbit coupling has inverted the bands.", "r²SCAN+rVV10 can give a metal moments that are too large, or that the real one lacks, and can choose the wrong order."], "caution": "Some of these results are doubtful; see the notes after them.", "values": {"band_gap_eV": 1.84, "gap_type": "direct", "valence_top_at": "near k = (0.2, 0.33, −0.53)", "conduction_bottom_at": "near k = (0.2, 0.33, −0.53)", "least_direct_gap_eV": 1.84, "band_gap_with_spin_orbit_eV": null}, "structure": {"cell": {"a": 7.303, "b": 12.709, "c": 7.907, "beta": 106.85}, "sites": [["K", "4g", 0, 0.1593, 0], ["U", "4h", 0, 0.3341, 0.5], ["Sn", "2c", 0, 0, 0.5], ["Se", "4i", 0.2865, 0, 0.2932], ["Se", "8j", 0.2388, 0.1758, 0.7051]], "relaxed_in": "r²SCAN+rVV10", "starting_structure": "a calculated one from the Alexandria database"}, "ground_state": {"method": "r²SCAN+rVV10", "program": "dft", "energy_above_hull_meV_per_atom": 5, "band_gap_eV": 0.0, "band_gap_with_spin_orbit_eV": 0.11, "magnetic_order": "ferromagnetic", "kind_of_order_is_decided_in_this_method": false}, "notes_on_the_results": {"notes": ["Both edges belong to the majority spin.", "The valence bands are as high at a point near k = (0.2, 0.33, 0.13), to within 0.01 eV.", "The conduction bands are as low at the zone-boundary point k = (0, 0, 0.5), to within 0.01 eV.", "HSE06's state is the lower of two that were found with the d or f orbitals filled differently, by 55 meV per atom.", "The structure was relaxed as a metal's, since r²SCAN+rVV10 leaves it no gap.", "The remaining notes are on the crystal's structure and ground state.", "The magnetic order is undecided, since the lowest states are too close to rank with confidence."]}, "run_times": {"this_property": ["HSE06 single point with band energies (11 atoms, 45 k-points, bands at 14 k-points, spin-polarised): 25 min on 16 vCPUs (Intel Xeon).", "HSE06 single point with band energies (11 atoms, 45 k-points, bands at 14 k-points, spin-polarised): 42 min on 32 vCPUs (Intel Xeon).", "PBEsol+U single point, 2 runs (11 atoms, 8 k-points, spin-polarised): 18 s to 2.6 min each on 4 vCPUs (Intel Xeon).", "PBEsol+U search for the lowest filling of the orbitals (11 atoms, 8 k-points, spin-polarised, light settings): 11 min on 4 vCPUs (Intel Xeon).", "Together these used 30 vCPU-hours."]}}